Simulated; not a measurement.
{"formula": "ScAgInSn", "space_group": "Pmmm", "property": "surface energy and work function", "of": {"face": "(0 0 1)", "terminations": ["ScSn, with AgIn at 2.30 Å beneath it as cut", "AgIn, with ScSn at 2.30 Å beneath it as cut"]}, "method": {"name": "r²SCAN on a slab", "program": "dft", "known_error": "In our r²SCAN tests, work functions were 0.2 eV too low on average and up to 0.7 (37 faces of 16 crystals), and five elements' mean surface energies within 21% of measurement; compounds' are untested."}, "notes": ["The surface stress is rough: in our test on one face of a metal, it went from 0.8 to 1.9 N/m with the mesh and the thickness.", "The cut breaks 10.9 Ag–Sn (3.13 Å), 10.9 In–Sn (3.16 Å), 10.9 Sc–Ag (3.16 Å) and 10.9 Sc–In (3.13 Å) bonds per nm², for the two new faces together.", "The slab's two sides differ, so its energy and stress are their means, and any pair of numbers is in the order of the terminations.", "The slab is bare and stoichiometric. A learned potential (PET-OMat) chose its cut and starting positions, from which r²SCAN relaxed it, with its middle held. A reconstruction may have been missed, and no other thickness was tried.", "The values leave out spin–orbit coupling.", "The remaining notes are on the crystal's structure and ground state.", "r²SCAN puts grey tin, the reference for Sn, about 0.1 eV per atom too far below white tin, the metal (against the real difference in Mehl et al., arXiv:2010.07168). So a metal's formation energy can be about 0.1 eV too high for each Sn atom, as our fit to measured intermetallics also finds, with a wide scatter. That changes its energy above the hull only where elemental Sn is a competing phase."], "values": {"mean_surface_energy_J_per_m2": 0.82, "work_function_eV": [3.64, 4.25], "mean_tensile_surface_stress_averaged_over_directions_N_per_m": 1.9, "outer_atoms_move_out_from_slab_middle_A": [{"Sc": -0.06, "Sn": 0.08}, {"Ag": -0.07, "In": 0.2}]}, "structure": {"cell": {"a": 4.246, "b": 4.33, "c": 4.607}, "sites": [["Sc", "1a", 0, 0, 0], ["Ag", "1g", 0, 0.5, 0.5], ["In", "1d", 0.5, 0, 0.5], ["Sn", "1f", 0.5, 0.5, 0]], "relaxed_in": "r²SCAN", "starting_structure": "a calculated one from the Alexandria database", "slab": {"atoms": 12, "thickness_A": 13.8, "surface_cell": {"a": 4.25, "b": 4.33, "gamma": 90.0}}}, "ground_state": {"method": "r²SCAN", "program": "dft", "energy_above_hull_meV_per_atom": 17, "magnetic_order": "none"}, "run_times": {"this_property": ["The learned potential PET-OMat, first guess at the structure, which DFT may not use (4 atoms): 9 s on 4 vCPUs (AMD EPYC).", "The learned potential PET-OMat, screening and relaxations of candidate slabs, 3 runs (at most 112 atoms): from 25 s (1 face) to 89 s (12 faces) on 16 vCPUs, summing to 2.5 min.", "r²SCAN relaxation in a fixed cell, 4 runs (cell with vacuum): from 11 s (12 atoms, 81 k-points, 4 steps) to 1.7 min (32 atoms, 40 k-points, 5 steps) on 16 vCPUs, summing to 2.7 min.", "r²SCAN single point, 5 runs: from 24 s (8 atoms, 1,260 k-points) to 46 s (32 atoms, 84 k-points, cell with vacuum) on 16 vCPUs, summing to 2.8 min.", "r²SCAN single point, 3 runs (4 atoms): from 14 s (2,535 k-points) to 35 s (2,106 k-points) on 4 vCPUs (AMD EPYC), summing to 63 s.", "Together these used 2.2 vCPU-hours.", "These runs were for 4 cuts of its faces together."]}}